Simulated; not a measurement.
{"series": "HCN* → CH* + N* on NbSi₂(10-12)", "what_changes": "the layer that covers the face", "about": "These values are gathered from the members' own records, and the series may have further members that aren't given here. A pair of members is compared in the methods that have both. The methods disagree on it if two put it in opposite orders, each by more than any stated margin, and it's otherwise too close to tell if one is within that margin. Signs are counted likewise. A percentage is null where the mean size is within the margin. Agreement between methods doesn't show that they're right.", "quantities": [{"quantity": "the top above the free molecule, in eV", "methods_and_checks": ["Plane-wave PAW DFT. rev-vdW-DF2 made the structures and vibrations, from starts that learned potentials proposed, and r²SCAN+rVV10, optB88-vdW and RPBE are single points on those structures. optB88-vdW is close kin to rev-vdW-DF2, so their agreement shows little. RPBE has no dispersion, so it binds large fragments too weakly, to the slab and to each other. A star marks what is adsorbed. Energies are electronic, with no zero-point energy unless they say so. PET-MAD ran with D3 dispersion. A covered cell keeps its whole layer, and no barrier to getting through that is counted. Against 15 barriers of small molecules on Ru, Rh, Ir and NiAl, derived from measurements (three are those of functionals that match molecular beams, one of them RPBE), the mean absolute error was 0.41 eV (46% of the mean size) in rev-vdW-DF2, 0.50 (55%) in r²SCAN+rVV10, 0.35 (39%) in optB88-vdW and 0.16 (18%) in RPBE. On average rev-vdW-DF2 put the 7 from the gas 0.56 eV (77%) too low, the 5 splittings on the surface 0.29 eV (31%) too low and the 3 recombinations 0.28 eV (22%) too high. In rev-vdW-DF2, 29 differences between them of over 0.2 eV (0.87 on average) were 58% off, and 86% had the right sign. So rev-vdW-DF2 missed our pass mark (0.2 eV and 25%, with differences under 50% off and 85% right in sign). RPBE met it. Trends between faces are barely tested. No measured case had a halogen, a precursor or a large ligand, or was on Mo or a silicide. That check is of clean faces. Among spectators only two values were checked, water's binding among O on Ru and CO's barrier to burning among O on Rh (with 0.44 of a layer, against the measured 0.5), and the mean absolute error was 0.18 eV (20% of the mean size) in rev-vdW-DF2, 0.33 (37%) in r²SCAN+rVV10, 0.18 (21%) in optB88-vdW and 0.27 (30%) in RPBE. These are too few for a pass."], "members": [{"member": "none", "rev-vdW-DF2": -1.25, "r²SCAN+rVV10": -1.26, "optB88-vdW": -1.19, "RPBE": -0.42}, {"member": "N*, 3 in the cell, or 2.0 a nm²", "note": "Its own record lists doubts.", "rev-vdW-DF2": -1.09, "r²SCAN+rVV10": -1.17, "optB88-vdW": -1.09, "RPBE": -0.23}, {"member": "Cl*, 6 in the cell, or 3.9 a nm²", "note": "Its own record lists doubts.", "rev-vdW-DF2": -0.95, "r²SCAN+rVV10": -1.0, "optB88-vdW": -0.94, "RPBE": -0.37}, {"member": "Si*, 6 in the cell, or 3.9 a nm²", "note": "Its own record lists doubts.", "rev-vdW-DF2": -0.46, "r²SCAN+rVV10": -0.55, "optB88-vdW": -0.49, "RPBE": 0.39}], "agreement": {"margin": 0.05, "all methods but RPBE": {"on_each_member's_sign": {"agree": 4, "disagree": 0}, "on_each_pair's_order": {"agree": 6, "disagree": 0}}, "all methods": {"on_each_member's_sign": {"agree": 3, "disagree": 1}, "on_each_pair's_order": {"agree": 4, "disagree": 1, "too_close_to_tell": 1}}, "r²SCAN+rVV10 against rev-vdW-DF2": {"on_each_member's_sign": {"agree": 4, "disagree": 0}, "on_each_pair's_order": {"agree": 6, "disagree": 0}, "mean_difference": -0.0575, "mean_absolute_difference_as_percent_of_the_mean_size": 6.1, "mean_absolute_difference_in_changes_between_members_as_percent_of_their_mean_size": 10.8}, "optB88-vdW against rev-vdW-DF2": {"on_each_member's_sign": {"agree": 4, "disagree": 0}, "on_each_pair's_order": {"agree": 6, "disagree": 0}, "mean_difference": 0.01, "mean_absolute_difference_as_percent_of_the_mean_size": 2.7, "mean_absolute_difference_in_changes_between_members_as_percent_of_their_mean_size": 11.2}, "RPBE against rev-vdW-DF2": {"on_each_member's_sign": {"agree": 3, "disagree": 1}, "on_each_pair's_order": {"agree": 4, "disagree": 1, "too_close_to_tell": 1}, "mean_difference": 0.78, "mean_absolute_difference_as_percent_of_the_mean_size": 83.2, "mean_absolute_difference_in_changes_between_members_as_percent_of_their_mean_size": 34.3}}}]}